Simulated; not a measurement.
{"formula": "CaPdZn2Si", "space_group": "Imm2", "property": "electric field gradients and quadrupole couplings", "method": {"name": "r²SCAN", "program": "our DFT code", "known_error": "In our tests on 74 crystals, 83 quadrupole couplings of various elements lay typically 10% from the measured ones, and within 25% four times in five, though small ones can be far off."}, "notes": ["The gradients are for atoms at rest. Vzz is the tensor's principal value of largest size. A coupling is the size of eQVzz/h, for the isotope's tabulated quadrupole moment Q (Stone, IAEA, INDC(NDS)-0833, 2021). A site's number counts its element's sites in the structure's order.", "The gradient at Pd is what is left of large parts that cancel. In our repeats of gradients over 0.3 × 10²¹ V/m² that passed our other checks, our DFT code's and VASP's sizes differed by over a quarter at 3 of 36 sites of Pd and 12 of 55 of Pt."], "caution": "Some of these results are doubtful; see the notes after them.", "values": {"sites": {"Ca": {"Vzz_1e21_V_per_m2": -0.39, "asymmetry": 0.3, "isotope": "43Ca", "quadrupole_coupling_size_MHz": 0.385, "highest_NQR_line_MHz": 0.082}, "Pd": {"Vzz_1e21_V_per_m2": -1.87, "asymmetry": 0.84, "isotope": "105Pd", "quadrupole_coupling_size_MHz": 29.8, "highest_NQR_line_MHz": 8.08}, "Zn1": {"Vzz_1e21_V_per_m2": -2.44, "asymmetry": 0.22, "Vzz_axis": "along c (towards a neighbouring Si)", "isotope": "67Zn", "quadrupole_coupling_size_MHz": 7.2, "highest_NQR_line_MHz": 2.14}, "Zn2": {"Vzz_1e21_V_per_m2": -1.74, "asymmetry": 0.53, "Vzz_axis": "along a", "isotope": "67Zn", "quadrupole_coupling_size_MHz": 5.14, "highest_NQR_line_MHz": 1.47}, "Si": {"Vzz_1e21_V_per_m2": 1.62, "asymmetry": 0.33}}}, "structure": {"cell": {"a": 4.16, "b": 4.18, "c": 10.331}, "sites": [["Ca", "2a", 0, 0, 0], ["Pd", "2b", 0, 0.5, 0.2627], ["Zn", "2a", 0, 0, 0.6149], ["Zn", "2b", 0, 0.5, 0.753], ["Si", "2a", 0, 0, 0.38]], "relaxed_in": "r²SCAN", "starting_structure": "a calculated one from the Alexandria database"}, "ground_state": {"method": "r²SCAN", "program": "our DFT code", "energy_above_hull_meV_per_atom": 60, "magnetic_order": "none"}, "notes_on_the_results": {"notes": ["At Ca, Pd and Si, a coarser mesh of k-points may change the gradient by up to a quarter, or by 0.04 × 10²¹ V/m² where it is small.", "Where the asymmetry is near 1, Vzz's sign and axis say little."]}, "run_times": {"this_property": ["Our DFT code, r²SCAN single point with electric field gradients (5 atoms, 4,500 k-points): 24 s on 16 vCPUs (AMD EPYC).", "Our DFT code, r²SCAN single point with electric field gradients (5 atoms, 2,025 k-points): 33 s on 4 vCPUs (AMD EPYC).", "Together these used 8.6 vCPU-minutes."]}}